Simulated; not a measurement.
{"property": "how strain changes a hop's barrier", "host": "SiGe ordered as zinc blende", "formula": "SiGe", "defect": "an interstitial H", "symbol": "H_i", "method": "Plane-wave PAW DFT, in a supercell of 256 sites with one k-point away from Γ, Gaussian smearing of 0.01 eV and no symmetry, at 0 K and without vibrations, dispersion or spin–orbit coupling. The starts are the lowest form and the highest saddle of the lowest path for long-range travel that a search with elastic bands had found in r²SCAN, without strain and with an older build. r²SCAN relaxed the atoms to 0.005 eV/Å without strain, and to 0.01 at each strain of the series. The saddle, to twice those forces, came from a minimum-mode search that tested its curvature and order once but not its ends, and was mostly followed by relaxations across that mode and our own Newton steps along it. HSE06 and PBEsol each moved the atoms again, without strain. Each method has its own lattice and elastic constants, and its cutoff's middle is 570 eV in r²SCAN, 510 eV in HSE06 and 510 eV in PBEsol. Each relaxed cell was searched for lower electronic states. A strained one starts from the unstrained structure and magnetic order, so another form may come lower under strain. Dipoles come from the stress less the perfect supercell's, averaged over the defect's own symmetry. Charged formation energies have Kumagai and Oba's correction, with r²SCAN's static permittivity and its slope in the strain. Their dipoles take the band edge's own slope, in place of the program's estimated offset. A barrier is a plain difference of energies.", "known_error": "This kind missed its check against measurements. The main methods missed five measured migration volumes, all small, by 93% of their mean size on average. Only one was in a host with a gap, germanium, where r²SCAN has the right sign but over twice the size. No saddle's anisotropy was checked. A migration volume can depend on the supercell's size, mostly in oxides and Ge. In r²SCAN a larger supercell changed 13 of 77 migration volumes by over 10% and 0.5 Å³, with a median of 19% among those. Ten of them were among the 32 in oxides, and two among the five in Ge.", "definitions": "Strain and stress are positive in tension. The conventional cell's a lies along x and its b in the plane of x and y, and tensors are listed as xx, yy, zz, yz, xz and xy. The elastic dipole is minus the formation energy's slope in the strain, with the atoms' chemical potentials fixed. The relaxation volume is that energy's slope in the pressure, where 1 Å³ is 6.24 meV/GPa. It's the crystal's change of volume at a fixed number of sites. An atom's listed neighbours are only its nearest, and may leave out bonds that are over about a tenth longer. A charged defect's values depend on where its electrons go, and have the Fermi level tied to the valence band's top unless they name the conduction band. Where a strain splits either edge, dipoles and slopes take its mean. The barrier is the saddle's energy over the lowest form's, which needn't lie beside it, and leaves out the defect's formation. The migration dipole is the saddle's less the mean over the lowest form's orientations, and a positive migration volume means that pressure raises the barrier. Under biaxial strain the crystal is a film on the named plane with a free face, and under uniaxial stress a bar along the named direction with free sides, both by linear elasticity. Slopes are for the printed orientation under each equivalent plane or direction. The series takes at each sign the one that lowers the energy most, as if the defect could turn, and does so for the form and the saddle separately, so it gives the easiest copy of this hop, which needn't be enough for long-range travel. The barrier's slopes hold only while a strain splits the lowest form's orientations by less than kT.", "notes": ["This charge needn't be the stable one at a given Fermi level."], "host_crystal": {"space_group": "F-43m", "a_b_c_Å": {"r²SCAN": [5.547, 5.547, 5.547], "HSE06": [5.551, 5.551, 5.551], "PBEsol": [5.54, 5.54, 5.54]}, "volume_per_atom_Å3": {"r²SCAN": 21.33, "HSE06": 21.38, "PBEsol": 21.25}, "bulk_modulus_GPa": {"r²SCAN": 84, "HSE06": 85, "PBEsol": 81}, "elastic_constants_in_r²SCAN_GPa": {"C11": 149, "C12": 52, "C44": 77}, "band_gap_eV": {"r²SCAN": 0.77, "HSE06": 1.1, "PBEsol": 0.46}, "gap_under_pressure_meV_per_GPa": {"r²SCAN": -17.6, "HSE06": -17.4, "PBEsol": -19.4}}, "lowest_form": {"charge": 1, "net_spin_μB": 0, "structure_in_r²SCAN": {"point_group_within_0.04_Å": "3m", "in_words": "One H lies between the sites, with 1 Si at 1.57 Å and 1 Ge at 1.68 Å. The host's other largest moves are Ge by 0.46 Å and Si by 0.39 Å.", "nearest_atoms_Å": ["H 0.00 0.00 0.00", "Si 0.91 0.90 -0.91", "Ge -0.97 -0.97 0.97"]}, "Bader_charges_and_volumes_in_r²SCAN": "H -0.61 e and 8.2 Å³; the perfect host's Ge -0.35 e and 23.4 Å³; the perfect host's Si +0.35 e and 19.2 Å³", "elastic_dipole_eV": {"r²SCAN": [5.7, 5.7, 5.7, -1.5, -1.5, 1.5], "HSE06": [5.8, 5.8, 5.8, -1.5, -1.5, 1.5], "PBEsol": [5.6, 5.6, 5.6, -1.4, -1.4, 1.4]}, "relaxation_volume_Å3": {"r²SCAN": 10.9, "HSE06": 10.8, "PBEsol": 11.1}, "relaxation_volume_with_the_Fermi_level_at_the_conduction_band_Å3": {"r²SCAN": 8.1, "HSE06": 8.0, "PBEsol": 8.0}}, "saddle": {"charge": 1, "net_spin_μB": 0, "structure_in_r²SCAN": {"point_group_within_0.04_Å": "mm2", "in_words": "One H lies between the sites, with 1 Ge at 1.64 Å.", "nearest_atoms_Å": ["H 0.00 0.00 0.00", "Ge 0.00 0.00 -1.64"]}, "Bader_charges_and_volumes_in_r²SCAN": "H -0.31 e and 6.1 Å³", "elastic_dipole_eV": {"r²SCAN": [3.1, 3.1, 2.4, 0.0, 0.0, 1.1], "HSE06": [3.0, 3.0, 2.4, 0.0, 0.0, 1.2], "PBEsol": [2.9, 2.9, 2.1, 0.0, 0.0, 1.1]}, "relaxation_volume_Å3": {"r²SCAN": 5.4, "HSE06": 5.3, "PBEsol": 5.2}, "relaxation_volume_with_the_Fermi_level_at_the_conduction_band_Å3": {"r²SCAN": 2.6, "HSE06": 2.5, "PBEsol": 2.1}}, "hop": {"largest_moves_between_its_ends": "H by (-1.4, 1.4, 0.0) Å", "barrier_eV": {"r²SCAN": 0.63, "HSE06": 0.65, "PBEsol": 0.45}, "migration_dipole_eV": {"r²SCAN": [-2.7, -2.7, -3.4, 0.0, 0.0, 1.1], "HSE06": [-2.8, -2.8, -3.3, 0.0, 0.0, 1.2], "PBEsol": [-2.7, -2.7, -3.5, 0.0, 0.0, 1.1]}, "migration_volume_Å3": {"r²SCAN": -5.5, "HSE06": -5.6, "PBEsol": -5.9}, "slopes_of_the_barrier": {"meV_per_%_of_biaxial_strain": {"(0 0 1)": {"r²SCAN": 29, "HSE06": 32, "PBEsol": 28}, "(0 1 0), (1 0 0)": {"r²SCAN": 42, "HSE06": 41, "PBEsol": 42}}, "meV_per_%_of_strain_under_uniaxial_stress": {"[1 1 0]": {"r²SCAN": 3, "HSE06": 3, "PBEsol": 2}, "[1 -1 0]": {"r²SCAN": 26, "HSE06": 28, "PBEsol": 24}, "[1 0 -1], [0 1 1], [0 1 -1], [1 0 1]": {"r²SCAN": 20, "HSE06": 20, "PBEsol": 20}}}, "classical_rates_with_an_assumed_prefactor_of_1e13_per_s": {"at_400_°C": {"log10_of_hops_per_s": {"r²SCAN": 8.3, "HSE06": 8.2, "PBEsol": 9.6}, "factor_at_1_GPa_of_pressure": {"r²SCAN": 1.8, "HSE06": 1.8, "PBEsol": 1.9}, "range_of_the_methods_in_decades": 1.4}, "at_1000_°C": {"log10_of_hops_per_s": {"r²SCAN": 10.5, "HSE06": 10.4, "PBEsol": 11.2}, "factor_at_1_GPa_of_pressure": {"r²SCAN": 1.4, "HSE06": 1.4, "PBEsol": 1.4}, "range_of_the_methods_in_decades": 0.8}}}, "agreement_of_the_methods": "Each of the defect's volumes and slopes has 3 methods. Of the 9 that aren't close to zero, they agree on every sign, and their range is a median 3% of the largest size.", "series_in_r²SCAN": {"hydrostatic_pressure": {"volume_change_%": [-1.5, 0.0, 1.5], "pressure_GPa": [1.31, 0.0, -1.22], "lowest_form": {"mean_distance_from_H_to_its_1_nearest_Si_Å": [1.561, 1.567, 1.573]}, "saddle": {"mean_distance_from_H_to_its_1_nearest_Ge_Å": [1.635, 1.636, 1.636]}, "barrier_eV": [0.584, 0.628, 0.671]}, "biaxial_strain_on_(0 0 1)_unless_another_is_named": {"strain_%": [-2.0, -1.0, 0.0, 1.0, 2.0], "stress_GPa": [-3.53, -1.7, 0.0, 1.59, 3.06], "volume_change_per_unit_strain": 1.3, "lowest_form": {"mean_distance_from_H_to_its_1_nearest_Si_Å": [1.556, 1.562, 1.567, 1.572, 1.577]}, "saddle": {"plane": ["(0 1 0)", "(0 1 0)", null, "(0 0 1)", "(0 0 1)"], "mean_distance_from_H_to_its_1_nearest_Ge_Å": [1.631, 1.634, 1.636, 1.632, 1.628]}, "barrier_eV": [0.541, 0.586, 0.628, 0.657, 0.684]}, "uniaxial_stress_along_[1 1 0]_unless_another_is_named": {"strain_%": [-1.0, 0.0, 1.0], "stress_GPa": [-1.63, 0.0, 1.55], "volume_change_per_unit_strain": 0.63, "lowest_form": {"direction": ["[1 -1 0]", null, "[1 1 0]"], "mean_distance_from_H_to_its_1_nearest_Si_Å": [1.567, 1.567, 1.572]}, "saddle": {"direction": ["[1 -1 0]", null, "[1 1 0]"], "mean_distance_from_H_to_its_1_nearest_Ge_Å": [1.641, 1.636, 1.638]}, "barrier_eV": [0.617, 0.628, 0.648]}}, "run_times": ["r²SCAN relaxation and search for lower states of the perfect supercell, in the DFT code (256 atoms): 176 s on 32 vCPUs (AMD EPYC).", "r²SCAN relaxation and search for lower states, in the DFT code (257 atoms): 185 s on 32 vCPUs (AMD EPYC).", "r²SCAN relaxations and searches for lower states under strain of the perfect supercell, in the DFT code, 5 runs (256 atoms): 311 to 616 s each on 32 vCPUs (AMD EPYC).", "r²SCAN relaxations and searches for lower states under strain, in the DFT code (257 atoms): 1,356 s on 32 vCPUs (AMD EPYC).", "r²SCAN saddle search and search for lower states, in the DFT code (257 atoms): 1,222 s on 32 vCPUs (AMD EPYC).", "r²SCAN saddle searches and searches for lower states under strain, in the DFT code (257 atoms): 1,376 s on 32 vCPUs (AMD EPYC).", "HSE06 relaxation and search for lower states of the perfect supercell, in the DFT code (256 atoms): 78 s on one H200.", "HSE06 relaxation and search for lower states, in the DFT code (257 atoms): 87 s on one H100.", "HSE06 saddle search and search for lower states, in the DFT code (257 atoms): 87 s on one H100.", "PBEsol relaxation and search for lower states of the perfect supercell, in the DFT code (256 atoms): 104 s on 32 vCPUs (AMD EPYC).", "PBEsol relaxation and search for lower states, in the DFT code (257 atoms): 140 s on 32 vCPUs (AMD EPYC).", "PBEsol saddle search and search for lower states, in the DFT code (257 atoms): 122 s on 32 vCPUs (AMD EPYC)."]}